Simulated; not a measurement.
{"formula": "Dy(NO3)3", "space_group": "P2_1/c", "property": "electric field gradients and quadrupole couplings", "method": {"name": "r²SCAN+rVV10", "program": "our DFT code", "known_error": "In our tests on 74 crystals, 83 quadrupole couplings of various elements lay typically 10% from the measured ones, and within 25% four times in five, though small ones can be far off."}, "notes": ["The gradients are for atoms at rest. Vzz is the tensor's principal value of largest size. A coupling is the size of eQVzz/h, for the isotope's tabulated quadrupole moment Q (Stone, IAEA, INDC(NDS)-0833, 2021). A site's number counts its element's sites in the structure's order.", "Any hyperfine field from the 4f moments of Dy is left out.", "The remaining notes are on the crystal's structure and ground state.", "Dy is calculated as trivalent, with its 4f electrons held in the core, so their moment and levels are left out. Its PAW file is pslibrary's, regenerated with an added f projector that was set by agreement with VASP.", "The gap in r²SCAN+rVV10 is usually too narrow, but the 4f levels that are left out, above all Pr's and Tb's, can really lie inside a wide gap, and make the real one narrower still."], "caution": "Some of these results are doubtful; see the notes after them.", "values": {"sites": {"Dy": {"Vzz_1e21_V_per_m2": null}, "N1": {"Vzz_1e21_V_per_m2": -0.56, "asymmetry": 0.99, "isotope": "14N", "quadrupole_coupling_size_MHz": 0.277, "highest_NQR_line_MHz": 0.277}, "N2": {"Vzz_1e21_V_per_m2": 0.71, "asymmetry": 0.87, "Vzz_axis": "at 13° to its shortest bond (to O)", "isotope": "14N", "quadrupole_coupling_size_MHz": 0.351, "highest_NQR_line_MHz": 0.34}, "N3": {"Vzz_1e21_V_per_m2": 0.89, "asymmetry": 0.4, "Vzz_axis": "towards a neighbouring O", "isotope": "14N", "quadrupole_coupling_size_MHz": 0.439, "highest_NQR_line_MHz": 0.373}, "O1": {"Vzz_1e21_V_per_m2": 21.0, "asymmetry": 0.69, "isotope": "17O", "quadrupole_coupling_size_MHz": 13.0, "highest_NQR_line_MHz": 3.62}, "O2": {"Vzz_1e21_V_per_m2": 21.3, "asymmetry": 0.66, "isotope": "17O", "quadrupole_coupling_size_MHz": 13.2, "highest_NQR_line_MHz": 3.68}, "O3": {"Vzz_1e21_V_per_m2": 21.1, "asymmetry": 0.77, "isotope": "17O", "quadrupole_coupling_size_MHz": 13.1, "highest_NQR_line_MHz": 3.59}, "O4": {"Vzz_1e21_V_per_m2": 21.0, "asymmetry": 0.7, "isotope": "17O", "quadrupole_coupling_size_MHz": 13.0, "highest_NQR_line_MHz": 3.61}, "O5": {"Vzz_1e21_V_per_m2": 21.6, "asymmetry": 0.31, "isotope": "17O", "quadrupole_coupling_size_MHz": 13.3, "highest_NQR_line_MHz": 3.93}, "O6": {"Vzz_1e21_V_per_m2": 21.7, "asymmetry": 0.79, "isotope": "17O", "quadrupole_coupling_size_MHz": 13.4, "highest_NQR_line_MHz": 3.68}, "O7": {"Vzz_1e21_V_per_m2": 20.7, "asymmetry": 0.73, "isotope": "17O", "quadrupole_coupling_size_MHz": 12.8, "highest_NQR_line_MHz": 3.54}, "O8": {"Vzz_1e21_V_per_m2": 20.4, "asymmetry": 0.77, "isotope": "17O", "quadrupole_coupling_size_MHz": 12.6, "highest_NQR_line_MHz": 3.47}, "O9": {"Vzz_1e21_V_per_m2": 19.6, "asymmetry": 0.94, "isotope": "17O", "quadrupole_coupling_size_MHz": 12.1, "highest_NQR_line_MHz": 3.24}}}, "structure": {"cell": {"a": 10.854, "b": 6.087, "c": 9.54, "beta": 93.05}, "sites": [["Dy", "4e", 0.2377, 0.1786, 0.2109], ["N", "4e", 0.0079, 0.1115, 0.6721], ["N", "4e", 0.2891, 0.7297, 0.1947], ["N", "4e", 0.3842, 0.2147, 0.9691], ["O", "4e", 0.0477, 0.2629, 0.0808], ["O", "4e", 0.0787, 0.0691, 0.7778], ["O", "4e", 0.0973, 0.5337, 0.8417], ["O", "4e", 0.2218, 0.6777, 0.601], ["O", "4e", 0.2651, 0.231, 0.9561], ["O", "4e", 0.3143, 0.5314, 0.1868], ["O", "4e", 0.3319, 0.6571, 0.7951], ["O", "4e", 0.4286, 0.1543, 0.0851], ["O", "4e", 0.4436, 0.2391, 0.3678]], "relaxed_in": "r²SCAN+rVV10", "starting_structure": "a calculated one from the Materials Project"}, "ground_state": {"method": "r²SCAN+rVV10", "program": "our DFT code", "energy_above_hull_meV_per_atom": 0, "magnetic_order_without_4f_moments": "none"}, "notes_on_the_results": {"notes": ["In 10²¹ V/m², Vzz comes out as −7.18 (asymmetry 0.60) at Dy. That isn't given as a value, since the 4f electrons are frozen as a round shell, which leaves out their own gradient.", "By Löwdin's projections, N1's p orbital along the axis of Vzz holds 1.15 electrons, and the two across it 0.98 each on average; N2's p orbital along the axis of Vzz holds 0.99 electrons, and the two across it 1.06 each on average; N3's p orbital along the axis of Vzz holds 0.98 electrons, and the two across it 1.07 each on average. These counts move charge from anions to cations, so they compare only between sites with like neighbours, and to about 0.03 electron. In our tests an imbalance of under 0.2 electron followed the gradient poorly.", "Where the asymmetry is near 1, Vzz's sign and axis say little."]}, "run_times": {"this_property": ["Our DFT code, r²SCAN+rVV10 single point with electric field gradients (52 atoms, 72 k-points): 34 s on 16 vCPUs (AMD EPYC).", "Our DFT code, r²SCAN+rVV10 single point (52 atoms, 72 k-points): 54 s on 16 vCPUs (AMD EPYC).", "Together these used 23 vCPU-minutes."]}}